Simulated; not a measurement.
{"formula": "Mg2GeSe4", "space_group": "Pnma", "property": "point defect", "of": {"defect": "Al on Ge's site"}, "method": {"name": "r²SCAN supercell at one k-point, searched from several starting structures in PBEsol, corrected for its size, and set against HSE06's band edges", "program": "VASP 6.6.1, with our DFT code for the band edges and the permittivity, and pydefect 0.10.1 for the correction", "known_error": "Twenty-four acceptors' levels were 0.26 eV from measured ones on average, and mostly too deep, and localised holes were up to 0.8 eV too deep; formation energies were 0.5 eV off for Schottky and Frenkel pairs, nearly all in halides, and a like calculation of neutral oxygen vacancies was 0.8 eV off."}, "notes": ["Charges from +1 to −1 were calculated, in a supercell of 56 atoms whose images lie 10.1 Å apart. There, at one mean-value k-point, away from Γ, VASP relaxed nine defect structures with PBEsol, and then, with r²SCAN, the best at each charge that the defect held. A relaxation stops, often at its first step in the second functional, once it is predicted to gain under 4 meV more in the first or 8 meV in the second, and that gain is counted. One that runs out of steps may have up to 50 meV left. The size correction (after Kumagai and Oba) uses a static permittivity of 9.8 to 11.5 by axis.", "The remaining notes are on the crystal's structure and ground state.", "The gap in r²SCAN is typically 20 to 30% too narrow, by our tests."], "caution": "Some of these results are doubtful; see the notes after them.", "structure": {"cell": {"a": 13.503, "b": 7.856, "c": 6.341}, "sites": [["Mg", "4a", 0, 0, 0], ["Mg", "4c", 0.2312, 0.25, 0.4968], ["Ge", "4c", 0.4116, 0.25, 0.9108], ["Se", "4c", 0.0709, 0.25, 0.748], ["Se", "4c", 0.4073, 0.25, 0.2787], ["Se", "8d", 0.168, 0.5157, 0.2458]], "relaxed_in": "r²SCAN", "starting_structure": "a calculated one from the Materials Project"}, "values": {"host_band_gap_eV": 2.43, "stable_charges": [0, -1], "further_charges_may_be_stable": true, "transition_levels": [{"charges": "0/-1", "above_valence_band_eV": 0.48, "below_conduction_band_eV": 1.94, "kind": "hole localised at the defect"}], "formation_energy_with_fermi_level_at_valence_band_top_eV": {"+1": 1.15, "0": 0.89, "-1": 1.38}, "formation_energy_with_fermi_level_in_mid_gap_eV": 0.16, "growth_for_these_energies": {"favours_the_defect": "most", "chemical_potentials_from_elements_at_0_K_eV": {"Al": -2.56, "Ge": -0.99}, "in_equilibrium_with": ["solid MgSe from the Materials Project", "solid MgSe₂ from the Materials Project", "solid MgAl₂Se₄ (structure by analogy)"]}, "unpaired_electrons": {"0": 1, "-1": 0}, "capture_of_a_carrier": {"charge_before": 0, "captures": "electron", "zero_phonon_line_eV": 1.94, "relaxation_energy_eV": 0.51, "mean_phonon_energy_meV": 28, "huang_rhys_factor": 18.0, "classical_barrier_to_nonradiative_capture_eV": 1.02, "emission_peak_if_radiative_eV": 1.44, "emission_width_at_300_K_eV": 0.4}}, "ground_state": {"method": "r²SCAN", "program": "our DFT code", "energy_above_hull_meV_per_atom": 0, "magnetic_order": "none"}, "notes_on_the_results": {"notes": ["Aligned by the mean electrostatic potential, HSE06's valence-band top lies 0.34 eV below r²SCAN's, and its conduction-band bottom 0.22 eV above r²SCAN's, whose gap is 1.87 eV with the supercell's settings. Unless it is said below, a deep level stays put while those edges move, so its depth changes by that edge's shift.", "At the level (0/−1) the hole is localised on a single Se (one with 1 Al and 3 Mg neighbours). Its energy is taken from the orbital that it empties, in the distorted cell with that orbital filled, since r²SCAN would spread it out, and moves with the valence-band top from r²SCAN to HSE06. It isn't known whether the defect can turn positive, since no starting structure put a second hole into the first one's distortion.", "At a charge of −1, it has 4 Se at 2.35 to 2.39 Å, where Ge had 4 Se at 2.33 to 2.38 Å. At a charge of 0 the defect has the localised hole. 57% of its orbital is on one Se, with 18% in all on two more Se nearby. The first Se's bond to Al, of 2.39 Å, lengthens by 0.05 Å, and its 3 bonds to Mg, of 2.62 to 2.67 Å, lengthen by between 0.07 and 0.31 Å. The Se moves 0.18 Å relative to those neighbours.", "At a charge of +1 it or the atoms near it can rearrange, but the best such structure that was found misses being stable by 0.26 eV where it comes nearest: it has 4 Se at 2.30 to 2.47 Å, where Ge had 4 Se at 2.33 to 2.38 Å, and lies 0.6 Å off the site, and 2 Se atoms have moved 0.7 to 0.9 Å off their sites, and two Se have formed a bond of 2.49 Å.", "At a charge of 0 the defect can capture an electron from the conduction-band bottom, which frees 1.94 eV. The atoms then move, by 3.1 amu^½ Å in mass-weighted distance, and give 0.51 eV to phonons, so the emission peaks at 1.44 eV. Of that relaxation, 0.13 eV is the correction for the cell's size, mostly for the ions' polarisation beyond it. The motion and its forces are only those within the cell. By the forces that set off that motion, the phonons' mean energy is 28 meV, and so the Huang–Rhys factor is 18. That makes the band 0.28 eV wide at half its height in the cold, and 0.40 eV at 300 K. The two states' parabolas cross 1.0 eV up, which is the classical barrier to capture without light. Any error in HSE06's gap passes into these energies. Stiff modes rule the phonons' mean energy, so the Huang–Rhys factor is a lower bound. In our tests in GaN, this method's emission peaks were 0.15 to 0.9 eV too low.", "With the Fermi level less than 1.05 eV below the conduction-band bottom its energy is below zero, so it would form until it had pushed the Fermi level back.", "Only the nearest neighbours are listed, so longer bonds may be left out. HSE06 often makes so wide a gap too narrow, by a few tenths of an eV or, in the widest, by over 2 eV, so levels may lie further from one edge or both than is given, and one just inside the true gap may be missed. The edges' error also passes into the formation energies of charged states, and of those with a shallow or localised carrier.", "The remaining notes are on the crystal's structure and ground state.", "Learned potentials relaxed some other structures of this formula and put them higher, and DFT didn't calculate them, so one may still be lower."]}, "run_times": {"this_property": ["Our DFT code, r²SCAN single point (28 atoms, 18 k-points): 24 s on 4 vCPUs (AMD EPYC).", "Our DFT code, HSE06 single point with band energies (28 atoms, 18 k-points, bands at 1 k-point): 2.7 min on 32 vCPUs (AMD EPYC).", "Our DFT code, r²SCAN single point with band energies (28 atoms, 32 k-points, bands at 4 k-points): 13 s on 16 vCPUs (AMD EPYC).", "Our DFT code, r²SCAN DFPT Γ-point phonons, permittivity and Born charges with their ground state (28 atoms, 24 k-points, further k-points of its own for the field's response): 5.5 min on 16 vCPUs (AMD EPYC).", "pydefect, finite-size charge corrections, 15 runs: 2 to 5 s each on 4 vCPUs, summing to 47 s.", "Its runs, timed or not, include those on the perfect crystal, and any on an element, but not those behind its hull of competing phases."]}}